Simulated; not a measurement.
{"formula": "K6AuH2F3", "space_group": "C2/m", "property": "refractive index and optical absorption", "method": {"name": "r²SCAN by independent particles, moved to HSE06's gap, without excitons, local fields, phonons or spin–orbit coupling", "program": "dft", "known_error": "In our tests on 54 crystals with direct gaps over 1.2 eV, it missed the refractive index measured below the gap by 3% on average, while Abbe numbers were about a quarter too high, and absorption near the edge was often only half the measured."}, "notes": ["If p, d or f levels of Au form a band edge, spin–orbit coupling mixes them, which can brighten a weak or forbidden transition, though not one that parity forbids, and can shrink the spread between polarisations.", "The onsets share the error of HSE06's gap. In our tests on 150 semiconductors to which it gave 1 to 4 eV, HSE06 missed the measured gap by 0.3 eV on average, and was up to about 1 eV too narrow in ionic ones.", "Coordinates of k are in the reciprocal axes of the conventional cell.", "The remaining notes are on the crystal's structure and ground state.", "In our tests on compounds of Rh, Ir, Pd, Pt or Au with oxygen or a halogen, the gap in r²SCAN was typically 30 to 50% narrower than HSE06's, which may itself be too wide."], "caution": "Some of these results are doubtful; see the notes after them.", "structure": {"cell": {"a": 17.679, "b": 3.961, "c": 8.143, "beta": 104.29}, "sites": [["K", "4i", 0.1655, 0, 0.5858], ["K", "4i", 0.1801, 0, 0.0828], ["K", "4i", 0.4916, 0, 0.2882], ["Au", "2a", 0, 0, 0], ["H", "4i", 0.3302, 0, 0.6611], ["F", "2c", 0, 0, 0.5], ["F", "4i", 0.3322, 0, 0.1764]], "relaxed_in": "r²SCAN", "starting_structure": "a calculated one from the Alexandria database"}, "values": {"refractive_index_at_long_wavelengths": 1.69, "electronic_permittivity": 2.86, "refractive_index_at_589_nm": 1.77, "refractive_index_at_589_nm_by_polarisation": {"at 36° from c": 1.71, "at 50° from a": 1.75, "along b": 1.84}, "birefringence_at_long_wavelengths": 0.073, "birefringence_at_589_nm": 0.127, "abbe_number": 11, "onset_of_direct_absorption_at_1_per_μm_eV": 3.55, "onset_above_band_gap_eV": 0.15, "onset_of_direct_absorption_at_10_per_μm_eV": 3.57, "direct_absorption_at_589_nm_per_μm": 0, "efficiency_of_an_ideal_solar_cell_0.5_μm_thick_by_direct_absorption_percent": 1.0}, "ground_state": {"method": "r²SCAN", "program": "dft", "energy_above_hull_meV_per_atom": 70, "magnetic_order": "none"}, "notes_on_the_results": {"notes": ["Every transition is moved up by 0.25 eV, which makes the least direct gap 3.55 eV, as in HSE06. The band gap in HSE06 is 3.39 eV, and without phonons nothing is absorbed between the two.", "The transition across r²SCAN's least direct gap, at a point near k = (0, 0.5, 0), is weak: its Kane energy 2|p|²/m is 0.27 eV, as a mean over polarisations. The first transition at that point whose mean Kane energy is 1 eV or more lies 0.04 eV higher. But absorption is strong just above that gap, so the transition across the least direct gap doesn't describe the edge.", "Some polarisation reaches 1 per μm at 3.55 eV, and at 4.23 eV all of them do, a spread of 0.69 eV. The first polarisation lies along b and the last at 36° from c, 90° apart.", "Up to 11 eV, the mean ε₂, smoothed by 0.1 eV, has 5 peaks, of which the lowest in energy and the most prominent are 2.4 at 3.7 eV, 3.1 at 4.7 eV, 3.3 at 5.6 eV and 2.9 at 6.3 eV.", "Spin–orbit coupling, which is left out, narrows the least direct gap by 0.13 eV, and may move the onsets by as much."]}, "run_times": {"this_property": ["HSE06 single point with band energies (12 atoms, 36 k-points, bands at 5 k-points): 14 s on 16 vCPUs (Intel Xeon).", "r²SCAN single point with independent-particle optics (12 atoms, 80 k-points, 100 bands, k·p interpolation between the k-points): 61 s on 4 vCPUs (Intel Xeon).", "r²SCAN single point with independent-particle optics (12 atoms, 80 k-points, 1 k-point for the optics, 24 empty bands): 24 s on 4 vCPUs (Intel Xeon).", "Together these used 9.4 vCPU-minutes."]}}